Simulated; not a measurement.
{"material": "amorphous As₃₁Ge₂₂Te₄₇", "nominal_atomic_percent": {"As": 31.0, "Ge": 22.0, "Te": 47.0}, "how_its_cells_were_made": "A learned potential (a NEP) cooled 6 melts of about 100 atoms (starting temperature 1200 K) at 0.7 K/ps, under 0.3 GPa, and another, PET-MAD, annealed them. VASP, in r²SCAN+rVV10 without spin, then relaxed each glass's atoms and volume at 0 K. The melts were cooled under a load, which was chosen to bring six trial glasses near their measured densities. So fast a quench leaves more disorder than a real glass has, and the composition may really crystallise or unmix.", "cell": "Number 4 of 6. One cell's values scatter about the glass's.", "atoms_in_the_cell": {"As": 32, "Ge": 22, "Te": 48}, "structure": {"method": "A learned potential's quench, last relaxed in r²SCAN+rVV10 by our DFT code.", "cubic_cell_side_angstrom": 14.73, "positions_angstrom": {"As": [[4.55, 3.16, 11.71], [10.91, 7.02, 4.83], [0.09, 10.91, 7.96], [2.02, 8.02, 5.4], [10.26, 1.41, 3.32], [11.91, 9.37, 11.65], [0.59, 8.9, 11.36], [5.12, 0.02, 6.87], [0.07, 6.77, 4.49], [10.73, 12.25, 7.14], [6.51, 3.29, 5.21], [10.23, 10.75, 10.51], [9.74, 9.22, 5.03], [2.67, 12.43, 2.34], [5.01, 13.42, 2.29], [5.73, 11.15, 1.58], [1.97, 13.39, 0.17], [8.46, 7.6, 12.94], [10.96, 10.02, 8.27], [11.63, 12.49, 1.74], [9.12, 3.97, 13.88], [3.07, 4.58, 10.28], [9.84, 14.08, 0.95], [3.26, 2.84, 13.81], [9.01, 11.19, 13.66], [5.0, 4.05, 0.4], [8.76, 9.23, 7.33], [1.19, 5.11, 1.41], [2.75, 11.41, 13.61], [1.21, 2.9, 10.36], [10.12, 13.41, 13.37], [10.74, 13.93, 8.93]], "Ge": [[10.6, 7.33, 11.8], [0.98, 10.26, 5.79], [8.35, 11.66, 7.01], [3.76, 1.54, 8.25], [1.52, 9.32, 9.12], [5.88, 10.45, 4.1], [14.02, 8.47, 2.88], [7.78, 5.34, 12.27], [8.09, 14.49, 12.55], [12.84, 4.0, 12.33], [1.35, 2.07, 7.97], [1.48, 4.67, 13.65], [2.66, 3.36, 4.6], [8.42, 14.49, 10.04], [2.02, 12.6, 8.34], [12.62, 0.93, 8.64], [10.4, 3.07, 6.32], [7.06, 1.61, 7.0], [7.73, 5.27, 9.67], [2.25, 9.16, 14.64], [13.82, 0.51, 2.45], [3.53, 5.67, 1.69]], "Te": [[8.52, 4.87, 6.25], [7.2, 9.17, 11.25], [14.64, 14.68, 7.28], [0.63, 3.82, 6.16], [12.03, 13.81, 3.96], [4.35, 1.29, 4.64], [8.37, 11.2, 1.49], [8.32, 4.94, 1.47], [4.08, 8.27, 1.54], [8.18, 7.83, 1.02], [13.78, 13.39, 0.39], [11.41, 10.09, 14.13], [11.55, 7.85, 2.39], [4.79, 9.94, 6.87], [14.6, 8.19, 0.3], [7.28, 1.89, 13.85], [2.84, 8.05, 12.33], [12.03, 3.45, 8.32], [7.44, 12.53, 4.73], [5.92, 7.31, 9.67], [4.6, 14.59, 14.57], [0.72, 11.51, 11.96], [7.61, 2.16, 9.53], [10.18, 6.41, 9.43], [1.36, 14.08, 3.93], [13.5, 0.83, 11.09], [3.59, 0.72, 10.7], [3.09, 11.95, 5.73], [13.05, 7.63, 6.26], [12.18, 12.56, 10.64], [6.93, 12.6, 9.03], [1.85, 7.09, 7.85], [14.24, 5.01, 10.35], [1.8, 2.67, 2.23], [14.37, 2.74, 13.96], [11.73, 5.91, 13.71], [7.53, 8.19, 3.98], [4.13, 5.49, 4.24], [11.12, 2.02, 11.92], [4.49, 4.04, 8.11], [3.8, 10.59, 9.49], [5.32, 5.69, 13.1], [11.25, 1.58, 0.89], [6.03, 12.84, 12.91], [11.89, 3.24, 4.19], [9.37, 0.63, 6.25], [7.37, 2.09, 3.05], [14.31, 10.92, 3.71]]}}, "density": {"method": "The volume that VASP's r²SCAN+rVV10 gave after the learned potential's quench.", "known_error": "It was about 4% under the measured density in 32 chalcogenide glasses and films.", "g_per_cm3": 5.26}, "thermal_conductivity": {"method": "Calculated by the harmonic theory of Allen and Feldman, in r²SCAN+rVV10 without spin, by our plane-wave PAW DFT code. That relaxed the cell's atoms again at its volume, to 0.003 eV/Å, and found its force constants by perturbation theory, at 300 eV and Γ. They were interpolated to 4×4×4 wavevectors. The long-ranged forces of the Born charges are left out in this cell, where the filled and empty levels at that k-point, which may be a defect's, lie within 0.5 eV, and the levels there are smeared by 0.05 eV. A mode's diffusivity sums its couplings to the others by the heat flux, and we gave that sum's delta function a Gaussian's standard deviation of 0.33 meV, which is four spacings of the lower half of the modes. The modes have Bose–Einstein statistics, and the structure is frozen at every temperature. Anharmonicity, the long free paths of sound waves, any electrons' heat and a film's interfaces are left out.", "known_error": "It usually reads low, and it failed its check on changes. For about 35 chalcogenide glasses and films at room temperature, it gave a median of about 0.75 of the measured value, and 0.6 to 1.15 for eight in ten. Most bulk selenides read about 0.7, as did Ge₂Sb₂Te₅, the best-measured film, while one laboratory's films and two Te-rich glasses mostly read high. It followed the changes among bulk Ge–Ga–Se glasses, but among like tellurides it did worse than assuming none. Other temperatures are unchecked, and many such glasses soften or crystallise below 600 K.", "at_300_k_w_per_m_k": 0.139, "along_x_y_and_z_at_300_k_w_per_m_k": [0.146, 0.123, 0.148], "by_temperature_w_per_m_k": {"100 K": 0.129, "150 K": 0.135, "200 K": 0.137, "250 K": 0.138, "300 K": 0.139, "400 K": 0.14, "500 K": 0.14, "600 K": 0.14}}, "run_times": ["r²SCAN+rVV10 relaxation, perturbation theory and Allen–Feldman sums in our DFT code (102 atoms): 2,789 s on 16 vCPUs (AMD EPYC)."]}